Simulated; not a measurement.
{"formula": "Ba5Nb4O15", "space_group": "P-3m1", "property": "refractive index and optical absorption", "method": {"name": "r²SCAN by independent particles, moved to HSE06's gap, without excitons, local fields, phonons or spin–orbit coupling", "program": "dft", "known_error": "In our tests on 54 crystals with direct gaps over 1.2 eV, it missed the refractive index measured below the gap by 3% on average, while Abbe numbers were about a quarter too high, and absorption near the edge was often only half the measured."}, "notes": ["The onsets share the error of HSE06's gap. In our tests on 35 oxides of early transition metals to which it gave over 4 eV, HSE06's gap was always wider than the measured one, mostly an edge of absorption, by 1.0 eV on average.", "The remaining notes are on the crystal's structure and ground state.", "In a wide-gap oxide of Ti, V, Nb, Ta, Mo or W, the gap in r²SCAN is typically 0 to 15% below the measured edge of absorption, by our tests."], "structure": {"cell": {"a": 5.811, "c": 11.821}, "sites": [["Ba", "1a", 0, 0, 0], ["Ba", "2d", "1/3", "2/3", 0.2083], ["Ba", "2d", "1/3", "2/3", 0.5708], ["Nb", "2c", 0, 0, 0.317], ["Nb", "2d", "1/3", "2/3", 0.8948], ["O", "3e", 0.5, 0, 0], ["O", "6i", 0.1634, 0.8366, 0.3871], ["O", "6i", 0.1696, 0.8304, 0.8082]], "relaxed_in": "r²SCAN", "starting_structure": "a measured one from the Crystallography Open Database"}, "values": {"refractive_index_at_long_wavelengths": 2.13, "electronic_permittivity": 4.54, "refractive_index_at_589_nm": 2.19, "refractive_index_at_589_nm_by_polarisation": {"across c": 2.22, "along c": 2.12}, "birefringence_at_long_wavelengths": 0.098, "birefringence_at_589_nm": 0.107, "abbe_number": 28, "onset_of_direct_absorption_at_1_per_μm_eV": 4.56, "onset_above_band_gap_eV": 0.41, "onset_of_direct_absorption_at_10_per_μm_eV": 4.78, "direct_absorption_at_589_nm_per_μm": 0, "efficiency_of_an_ideal_solar_cell_0.5_μm_thick_by_direct_absorption_percent": 0.0}, "measured": ["The measured optical gap is 3.91 eV, at an unstated temperature, from the onset of diffuse reflectance, on a powder, taken here to be of the form with space group P-3m1 (Miseki et al., Energy & Environmental Science, 2009).", "A measured optical gap includes the effect of vibrations, which usually narrow it, by as much as 1 eV in the widest gaps. The exciton's binding lowers it too, and only some calculations include that. It can lie above a calculated one where the gap is indirect or forbidden, or where it is read from a Tauc plot, which depends on the kind of transition that is assumed."], "ground_state": {"method": "r²SCAN", "program": "dft", "energy_above_hull_meV_per_atom": 0, "magnetic_order": "none"}, "notes_on_the_results": {"notes": ["Every transition is moved up by 0.95 eV, which makes the least direct gap 4.18 eV, as in HSE06. The band gap in HSE06 is 4.15 eV, and without phonons nothing is absorbed between the two.", "The transition across r²SCAN's least direct gap, at Γ, is weak: its Kane energy 2|p|²/m is 0.02 eV, as a mean over polarisations (0.03 across c and 0.00 along c). That is summed over the 2 transitions within about 0.03 eV of the lowest. The first transition at that point whose mean Kane energy is 1 eV or more lies 0.47 eV higher.", "Direct absorption that is under 1 per μm, but can still matter in a thick piece, begins at the least direct gap of 4.18 eV.", "The polarisations' onsets lie close together: their spread, from where one reaches 1 per μm to where all do, is 0.07 eV.", "Up to 11 eV, the mean ε₂, smoothed, has peaks of 8.1 at 6.7 eV, 5.8 at 9.0 eV and 5.6 at 9.7 eV."]}, "run_times": {"this_property": ["HSE06 single point with band energies (24 atoms, 36 k-points, bands at 1 k-point): 74 s on 16 vCPUs (AMD EPYC).", "r²SCAN single point with independent-particle optics, 2 runs (24 atoms, 75 k-points): 15 s (1 k-point for the optics, 84 empty bands) and 12 min (119 empty bands) on 4 vCPUs (AMD EPYC).", "Together these used 70 vCPU-minutes."]}}